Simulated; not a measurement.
{"formula": "Be2TeSe", "space_group": "I-42d", "property": "dielectric response", "method": {"name": "r²SCAN perturbation theory, at 0 K", "program": "dft", "known_error": "In our tests against measurements, in r²SCAN, electronic permittivities of main-group and closed-shell compounds were typically 4% too high (65 crystals), and static ones under 20 were 4% off (85, mostly measured at room temperature)."}, "notes": ["The indices and the reflectance, at normal incidence, hold well below the gap and above the vibrations, and the polarisability is by Clausius and Mossotti's relation. A single permittivity is a mean over directions, and the single index and the reflectance follow from the mean electronic permittivity. The principal indices are listed lowest first, and the birefringence is their spread.", "Tensors have x along a and y in the plane of a and b, and a Born tensor is that of the atom at its site's listed position, with a row for each direction of the field.", "The listed frequencies are harmonic, at Γ and transverse, with each degenerate set given once. Stability away from Γ wasn't calculated.", "The static permittivity is for a cell that keeps its shape, so it leaves out any part from a piezoelectric strain.", "The values leave out spin–orbit coupling.", "The remaining notes are on the crystal's structure and ground state.", "The gap in r²SCAN is typically 20 to 30% too narrow, by our tests.", "With spin–orbit coupling a gap in r²SCAN is usually too narrow, so it needn't be nearer the real one than the gap without."], "caution": "Some of these results are doubtful; see the notes after them.", "values": {"static_permittivity": 7.99, "electronic_permittivity": 6.32, "ionic_permittivity": 1.67, "refractive_index": 2.51, "principal_refractive_indices": [2.513, 2.513, 2.517], "birefringence": 0.004, "reflectance_below_the_gap": 0.186, "electronic_polarisability_Å3_per_formula_unit": 12.1, "static_permittivity_tensor": [[7.99, 0, 0], [0, 7.99, 0], [0, 0, 7.99]], "electronic_permittivity_tensor": [[6.31, 0, 0], [0, 6.31, 0], [0, 0, 6.33]], "born_charges_e": [{"site": "Be", "mean": 1.56, "tensor": [[1.57, 0, 0], [0, 1.55, -0.08], [0, -0.03, 1.54]]}, {"site": "Te", "mean": -1.31, "tensor": [[-1.35, -0.03, 0], [0.03, -1.35, 0], [0, 0, -1.22]]}, {"site": "Se", "mean": -1.8, "tensor": [[-1.78, 0, 0], [0, -1.78, 0], [0, 0, -1.86]]}], "infrared_active_frequencies_cm-1": [117, 142, 156, 173, 423, 425, 455, 472, 473], "permittivity_that_each_adds": [0.0, 0.01, 0.0, 0.0, 0.0, 0.0, 0.1, 1.11, 0.45], "other_optical_frequencies_cm-1": [136, 196, 461, 493, 495, 569], "highest_polar_longitudinal_frequency_cm-1": 531}, "structure": {"cell": {"a": 5.412, "c": 10.811}, "sites": [["Be", "8d", 0.2779, 0.25, 0.125], ["Te", "4a", 0, 0, 0], ["Se", "4b", 0, 0, 0.5]], "relaxed_in": "r²SCAN", "starting_structure": "a calculated one from the Alexandria database"}, "ground_state": {"method": "r²SCAN", "program": "dft", "energy_above_hull_meV_per_atom": 28, "magnetic_order": "none"}, "notes_on_the_results": {"notes": ["The k-mesh may be coarse for the vibrations. It wasn't refined further, since a small error in their forces would change the static permittivity by under 4%.", "Of the 1.67 that the ions add to the mean permittivity, 1.11 comes from the vibration at 472 cm⁻¹ (kinetic energy 91% Be) and 0.45 from that at 473 cm⁻¹ (93% Be). The polar vibrations' mean frequency, weighted by what each adds and taken over inverse squares, is 471 cm⁻¹. That leaves out those under 455 cm⁻¹, which together add only 0.01.", "The lowest optical vibration's kinetic energy is 80% Te and 15% Se, and the highest one's 100% Be."]}, "run_times": {"this_property": ["r²SCAN DFPT Γ-point phonons, permittivity and Born charges with their ground state (8 atoms, 5×5×5 k-mesh, 5×5×5 k-mesh for the density and further k-points of its own for the field's response): 16 s on 16 vCPUs (AMD EPYC)."]}}